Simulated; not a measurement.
{"formula": "CrPa4O10", "space_group": "P-1", "property": "relaxed structure and formation energy", "method": {"name": "r²SCAN", "program": "dft", "known_error": "On compounds of Pa to Cm in our tests, with or without rVV10, it missed over 50 measured formation enthalpies by 0.07 to 0.08 eV per atom and 147 volumes by 2.2% on average. Its competing phases and elements may have used any of our builds. Put on one zero, their energies agreed within 0.13 meV per atom in nine of ten, but about one magnetic run in fifty ended in another state."}, "notes": ["A learned potential took the relaxation's first steps, and DFT finished it. No distortion of lower symmetry was looked for, except any that an order of spins or orbitals brings, so the crystal may be unstable against one.", "The values with spin–orbit coupling rest on a further run, with no atom moved and the spins started along c. All the others leave it out. With Pa to Cm we haven't tested the coupling's effect on the formation energy against measurement, and it can differ much between functionals and between programs.", "The hull is built from a list of measured and predicted phases of these elements, in the same method. Most of those were relaxed by a learned potential and then loosely by DFT, which in a few left the potential's cell as it was.", "In our tests the cohesive energies of 22 transition metals missed by 0.4 eV per atom on average, and a compound carries its elements' errors in proportion.", "In our tests the cohesive energies of Th to Cm missed by up to 1 eV per atom.", "The states at the Fermi level are averaged over about 0.1 eV.", "A label such as Pa1 counts that element's sites, in the structure's order.", "Few compounds of Pa have been made, so a missing competing phase is likelier than usual.", "A partly filled 5f shell has several states in r²SCAN, and a calculation can end in one that is up to 0.1 eV per atom above the lowest, with another gap and another ranking of the magnetic orders. An order of the 5f electrons can distort a crystal far more here than it really does: in our tests it strained a cubic one by 3.5%.", "The moments on protactinium are the spins alone, without the orbital moment, which opposes the spin and is usually as large or larger. The real moments on protactinium, and their order, may be quite different, or they may vanish.", "Protactinium has no stable isotope, so this crystal is radioactive.", "Without a U, r²SCAN can turn an insulating oxide or halide with moments into a metal.", "r²SCAN can give a metal moments that are too large, or that the real one lacks, and can choose the wrong order."], "caution": "Some of these results are doubtful; see the notes after them.", "structure": {"cell": {"a": 5.394, "b": 6.486, "c": 6.56, "alpha": 81.84, "beta": 66.62, "gamma": 68.4}, "sites": [["Cr", "1a", 0, 0, 0], ["Pa", "2i", 0.1954, 0.3967, 0.1923], ["Pa", "2i", 0.3971, 0.8056, 0.4], ["O", "2i", 0.0328, 0.084, 0.2933], ["O", "2i", 0.1288, 0.2897, 0.8998], ["O", "2i", 0.2427, 0.5069, 0.5093], ["O", "2i", 0.3884, 0.6785, 0.109], ["O", "2i", 0.4981, 0.1167, 0.3185]], "relaxed_in": "r²SCAN", "before_relaxation": {"source": "a calculated one from the Alexandria database", "space_group": "I4/m", "cell": {"a": 8.568, "c": 5.393}, "sites": [["Cr", "2a", 0, 0, 0], ["Pa", "8h", 0.2044, 0.3991, 0], ["O", "4d", 0, 0.5, 0.25], ["O", "16i", 0.1013, 0.2063, 0.2555]]}}, "values": {"formation_energy_eV_per_atom": -3.572, "energy_above_hull_meV_per_atom": 34, "cohesive_energy_eV_per_atom": 7.4, "band_gap_eV": 0.0, "states_at_fermi_level_per_eV_per_atom": 0.34, "unenhanced_sommerfeld_coefficient_mJ_per_K2_per_mol_of_atoms": 0.8, "density_g_per_cm3": 9.63, "volume_Å3_per_atom": 13.06, "magnetic_order": "ferromagnetic", "kind_of_order_is_decided_in_this_method": false, "net_moment_μB_per_formula_unit": 2.0, "formation_energy_with_spin_orbit_eV_per_atom": -3.596, "band_gap_with_spin_orbit_eV": 0.0, "states_at_fermi_level_with_spin_orbit_per_eV_per_atom": 0.64, "dimensions_of_bonding": 3, "is_polar": false, "nearest_neighbours_Å": {"Cr–O": 2.16, "Pa–O": 2.21}, "neighbours": {"Cr": "8 O (4 at 2.16 to 2.17 and 4 at 2.59 to 2.61 Å) [distorted CrO₈ cube]", "Pa1 and Pa2": "8 O at 2.21 to 2.45 Å [PaO₈ cube]", "O1 and O2": "1 Cr at 2.16 to 2.17 Å and 3 Pa at 2.32 to 2.45 Å", "O3": "4 Pa at 2.30 to 2.43 Å", "O4 and O5": "3 Pa at 2.21 to 2.32 Å and 1 Cr at 2.59 to 2.61 Å"}, "shortest_distances_of_other_pairs_Å": {"Cr–Pa": 3.65, "Pa–Pa": 3.67}, "lowest_mixture_of_other_formulas": [{"formula": "PaO2", "space_group": "Fm-3m", "share_of_atoms": 0.6, "formation_energy_eV_per_atom": -3.833, "structure_is_from": "the Materials Project"}, {"formula": "CrPaO4", "space_group": "Pbcn", "share_of_atoms": 0.4, "formation_energy_eV_per_atom": -3.265, "structure_is_by_analogy": true}], "energy_above_that_mixture_meV_per_atom": 34}, "notes_on_the_results": {"notes": ["Opposed spins lay about as low or lower in the rougher runs, and that order may not have been relaxed in the structure by which parallel spins then gained, so the kind of order isn't decided.", "The crystal's relaxation began in space group I4/m with 15 atoms in the primitive cell, and didn't keep that symmetry.", "Through its 8 O, Cr shares edges with 12 Pa. Through its 8 O, each Pa shares edges with 3 Cr and 9 Pa.", "The formation energy is relative to antiferromagnetic bcc Cr, tetragonal Pa and O₂ molecules.", "Another structure of this formula, one from Alexandria in space group I4/m, lies 10 meV per atom above the crystal.", "Its Fermi level lies about 0.4 eV above a gap of about 0.5 eV, with 2 electrons between them for every 15 atoms. r²SCAN puts the filled 5f levels of protactinium too high and the empty ones too low, which can close a gap, and then makes its magnetic order unreliable.", "Spin–orbit coupling's change in the states at the Fermi level is so large that it may come from a sharp peak in the density of states, and is then unreliable."]}, "run_times": {"relaxation_and_ground_state": ["The learned potential PET-OMat, first guess at the structure, which DFT may not use (15 atoms): 9 s on 4 vCPUs (Intel Xeon).", "r²SCAN single point, 5 runs (15 atoms, spin-polarised): from 13 s to 21 s (both of those: 81 k-points, light settings) on 4 vCPUs (Intel Xeon), summing to 90 s.", "r²SCAN single point, 10 runs (spin-polarised): from 15 s (30 atoms, 48 k-points, light settings) to 1.9 min (30 atoms, 324 k-points) on 16 vCPUs, summing to 7.4 min.", "r²SCAN relaxation, 5 runs (spin-polarised): from 12 s (15 atoms, 256 k-points, 5 steps) to 5.6 min (30 atoms, 120 k-points, 16 steps) on 16 vCPUs, summing to 12 min.", "r²SCAN single point with band energies, 3 runs (15 atoms, 504 k-points, spin-polarised): from 67 s (bands at 44 k-points) to 2.2 min (bands at 302 k-points) on 16 vCPUs (Intel Xeon), summing to 4.5 min.", "r²SCAN single point with density of states (15 atoms, 150 k-points, 1,200-point k-mesh for the density of states, spin-polarised): 30 s on 16 vCPUs (AMD EPYC).", "r²SCAN+SOC single point with density of states (15 atoms, 150 k-points, 1,200-point k-mesh for the density of states): 2.0 min on 16 vCPUs (AMD EPYC).", "Together these used 7.2 vCPU-hours."]}}